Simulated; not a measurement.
{"formula": "La4NiB14", "space_group": "P4/mnc", "property": "relaxed structure and formation energy", "method": {"name": "r²SCAN", "program": "dft", "known_error": "On alloys and other crystals with few anions or none in our tests, it missed measured formation enthalpies by 0.05 eV per atom and volumes by 1.5% on average. Its competing phases and elements may have used any of our builds. Put on one zero, their energies agreed within 0.13 meV per atom in nine of ten, but about one magnetic run in fifty ended in another state."}, "notes": ["A learned potential took the relaxation's first steps, and DFT finished it. No distortion of lower symmetry was looked for, except any that an order of spins or orbitals brings, so the crystal may be unstable against one.", "The hull is built from a list of measured and predicted phases of these elements, in the same method. Most of those were relaxed by a learned potential and then loosely by DFT, which in a few left the potential's cell as it was.", "In our tests the cohesive energies of 22 transition metals missed by 0.4 eV per atom on average, and a compound carries its elements' errors in proportion.", "The states at the Fermi level are averaged over about 0.1 eV.", "A label such as B1 counts that element's sites, in the structure's order.", "The formation energy is relative to double hcp La, ferromagnetic fcc Ni and α-rhombohedral B.", "Our list of phases has no other structure of this formula, so none was compared."], "values": {"formation_energy_eV_per_atom": -0.515, "energy_above_hull_meV_per_atom": 85, "cohesive_energy_eV_per_atom": 6.15, "band_gap_eV": 0.0, "states_at_fermi_level_per_eV_per_atom": 0.16, "unenhanced_sommerfeld_coefficient_mJ_per_K2_per_mol_of_atoms": 0.38, "density_g_per_cm3": 5.73, "volume_Å3_per_atom": 11.67, "magnetic_order": "none", "dimensions_of_bonding": 3, "is_polar": false, "nearest_neighbours_Å": {"B–B": 1.77, "Ni–B": 2.29, "La–B": 2.78}, "neighbours": {"La": "16 B at 2.78 to 3.10 Å, 1 Ni at 2.84 Å and 7 La at 3.73 to 4.02 Å", "Ni": "8 B at 2.29 Å and 4 La at 2.84 Å", "B1": "5 B (1 at 1.77 and 4 at 1.78 Å) and 4 La at 2.78 Å", "B2": "3 B (2 at 1.81 and 1 at 1.99 Å) and 6 La (2 at 2.90, 2 at 2.97 and 2 at 3.10 Å)", "B3": "4 B (1 at 1.78, 1 at 1.81 and 2 at 1.84 Å), 1 Ni at 2.29 Å and 4 La at 2.81 to 2.90 Å"}, "lowest_mixture_of_other_formulas": [{"formula": "LaB4", "space_group": "P4/mbm", "share_of_atoms": 0.902, "formation_energy_eV_per_atom": -0.623, "structure_is_from": "the Materials Project"}, {"formula": "LaNi3B", "space_group": "Imma", "share_of_atoms": 0.077, "formation_energy_eV_per_atom": -0.433, "structure_is_from": "the Materials Project"}, {"formula": "La7Ni3", "space_group": "P6_3mc", "share_of_atoms": 0.021, "formation_energy_eV_per_atom": -0.2, "structure_is_from": "the Materials Project"}], "energy_above_that_mixture_meV_per_atom": 85}, "structure": {"cell": {"a": 7.471, "c": 7.947}, "sites": [["La", "8h", 0.1908, 0.3293, 0], ["Ni", "2a", 0, 0, 0], ["B", "4e", 0, 0, 0.3886], ["B", "8g", 0.0944, 0.5944, 0.25], ["B", "16i", 0.0403, 0.8301, 0.2361]], "relaxed_in": "r²SCAN", "before_relaxation": {"source": "a guess, made by putting other elements into another crystal's structure, and relaxing or resizing it with learned potentials", "space_group": "P4/mnc", "cell": {"a": 7.435, "c": 7.96}, "sites": [["La", "8h", 0.1919, 0.3294, 0], ["Ni", "2a", 0, 0, 0], ["B", "4e", 0, 0, 0.3875], ["B", "8g", 0.0923, 0.5923, 0.25], ["B", "16i", 0.0394, 0.8297, 0.2344]]}}, "notes_on_the_results": {"notes": ["The relaxed crystal is itself among the listed phases, one built by analogy with a form of Ho₄NiB₁₄.", "No lower state came from starting with parallel or opposed spins."]}, "run_times": {"relaxation_and_ground_state": ["The learned potential PET-OMat, first guess at the structure, which DFT may not use (38 atoms): 7 s on 4 vCPUs (AMD EPYC).", "r²SCAN single point (38 atoms, 3×3×3 k-mesh, spin-polarised): 35 s on 4 vCPUs (Intel Xeon).", "r²SCAN single point, 9 runs: from 11 s (38 atoms, 5×5×5 k-mesh, light settings) to 55 s (76 atoms, 48 k-points, spin-polarised, light settings) on 16 vCPUs (Intel Xeon), summing to 4.1 min.", "r²SCAN relaxation (38 atoms, 5×5×5 k-mesh, 6 steps): 23 s on 16 vCPUs (Intel Xeon).", "r²SCAN single point with band energies, 4 runs (38 atoms, 96 k-points): from 25 s (bands at 34 k-points) to 59 s (bands at 78 k-points) on 16 vCPUs (Intel Xeon), summing to 2.9 min.", "Together these used 2.0 vCPU-hours."]}}